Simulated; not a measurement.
{"formula": "Sr2YNbO6", "space_group": "Pn-3", "property": "point defect", "of": {"defect": "Y vacancy"}, "method": {"name": "r²SCAN supercell at one k-point, searched from several starting structures in PBEsol, corrected for its size, and set against HSE06's band edges", "program": "VASP 6.6.1, with our DFT code for the band edges and the permittivity, and pydefect 0.10.1 for the correction"}, "notes": ["The remaining notes are on the crystal's structure and ground state.", "In a wide-gap oxide of Ti, V, Nb, Ta, Mo or W, the gap in r²SCAN is typically 0 to 15% below the measured edge of absorption, by our tests."], "caution": "Some of these results are doubtful; see the notes after them.", "structure": {"origin_choice": 2, "cell": {"a": 8.289}, "sites": [["Sr", "2a", 0.25, 0.25, 0.25], ["Sr", "6d", 0.25, 0.75, 0.75], ["Y", "4b", 0, 0, 0], ["Nb", "4c", 0.5, 0.5, 0.5], ["O", "24h", 0.0314, 0.5371, 0.7645]], "relaxed_in": "r²SCAN", "starting_structure": "a calculated one from the Materials Project"}, "values": {"stable_charges": null, "transition_levels": null, "formation_energy_with_fermi_level_at_valence_band_top_eV": null, "formation_energy_with_fermi_level_in_mid_gap_eV": null}, "ground_state": {"method": "r²SCAN", "program": "our DFT code", "energy_above_hull_meV_per_atom": 24, "magnetic_order": "none"}, "notes_on_the_results": {"notes": ["By its imaginary polar vibration the perfect crystal would distort at 0 K, and these numbers are for the undistorted form.", "Charges from +1 to −3 were calculated, in a supercell of 80 atoms whose images lie 11.7 Å apart. There, at one mean-value k-point, away from Γ, VASP relaxed seven defect structures with PBEsol, and then, with r²SCAN, the best at each charge that the defect held. A relaxation stops, often at its first step in the second functional, once it is predicted to gain under 4 meV more in the first or 8 meV in the second, and that gain is counted. One that runs out of steps may have up to 50 meV left. The size correction (after Kumagai and Oba) uses a static permittivity taken as over 200. In our DFT code's perturbation theory with r²SCAN a polar vibration is imaginary, at 55i cm⁻¹, so the crystal has no static permittivity of its own, and that vibration is taken as real and very soft.", "The band edges are HSE06's, by our DFT code, 4.8 eV apart. Aligned by the mean electrostatic potential, HSE06's valence-band top lies 0.72 eV below r²SCAN's, and its conduction-band bottom 0.33 eV above r²SCAN's, whose gap is 3.72 eV with the supercell's settings. Unless it is said below, a deep level stays put while those edges move, so its depth changes by that edge's shift.", "The defect's levels aren't settled, since at a charge of −1 and −3 the whole cell rearranged. Started from the same rearrangement, the perfect supercell falls by 2.03 eV in PBEsol, so at the search's rough settings the crystal itself isn't stable.", "These further numbers aren't settled. States at a charge of −1 and −3 aren't counted, since the whole cell rearranged. If they are counted, then by r²SCAN's own states, at −1 and −3, (−1/−3) lies 0.79 eV above the valence-band top. A rearranged cell's energy may include the 2.03 eV that the perfect supercell gains too. The formation energy in mid-gap is then −0.27 eV, under the conditions of growth that favour the defect most.", "The remaining notes are on the crystal's structure and ground state.", "The crystal lies 24 meV per atom above another structure of this formula, a measured one (COD 2100265) in space group P2_1/c."], "on_the_method": {"known_error": "This sort of defect wasn't checked systematically, but donors' levels deeper than 0.1 eV were 0.4 eV from measured ones on average, and anion vacancies' 0.6 eV; formation energies were 0.5 eV off for Schottky and Frenkel pairs, nearly all in halides, and a like calculation of neutral oxygen vacancies was 0.8 eV off."}}, "run_times": {"this_property": ["Our DFT code, r²SCAN single point (40 atoms, 3×3×3 k-mesh): 22 s on 4 vCPUs (Intel Xeon).", "Our DFT code, HSE06 single point (40 atoms, 3×3×3 k-mesh): 2.0 min on 16 vCPUs (Intel Xeon).", "Our DFT code, r²SCAN single point with band energies (40 atoms, 32 k-points, bands at 4 k-points): 31 s on 4 vCPUs (Intel Xeon).", "Our DFT code, r²SCAN DFPT Γ-point phonons, permittivity and Born charges with their ground state (40 atoms, 3×3×3 k-mesh, further k-points of its own for the field's response): 2.6 min on 16 vCPUs (Intel Xeon).", "pydefect, finite-size charge corrections, 9 runs: 2 to 5 s each on 4 vCPUs (AMD EPYC), summing to 28 s.", "Its runs, timed or not, include those on the perfect crystal, and any on an element, but not those behind its hull of competing phases."]}}